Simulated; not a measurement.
{"formula": "KTlVCl4", "space_group": "I4mm", "property": "band gap", "method": {"name": "HSE06, without phonons or spin–orbit coupling, but for the values that name the coupling", "program": "dft", "known_error": "In our tests on 44 magnetic insulators of 3d metals, HSE06 missed the measured gap, mostly an edge of absorption, by 0.7 eV on average, and was usually too wide."}, "notes": ["Whether the gap is direct is judged in the zone of the magnetic cell, which is twice as large as the crystal's primitive cell and folds its bands.", "Excitations within a partly filled d shell can absorb light far below this gap.", "That is with the moments along c, and is only an estimate, since a magnet's band edges may be other states in the two methods.", "The remaining notes are on the crystal's structure and ground state.", "r²SCAN+U+rVV10 can choose the wrong magnetic order, or give one to a crystal that really has none."], "structure": {"cell": {"a": 4.897, "c": 15.624}, "sites": [["K", "2a", 0, 0, 0], ["Tl", "2a", 0, 0, 0.2847], ["V", "2a", 0, 0, 0.6424], ["Cl", "2a", 0, 0, 0.4821], ["Cl", "2a", 0, 0, 0.8024], ["Cl", "4b", 0, 0.5, 0.14]], "relaxed_in": "r²SCAN+U+rVV10 (U = 1 eV on V)", "starting_structure": "a calculated one from the Alexandria database"}, "values": {"band_gap_eV": 3.82, "gap_type": "direct", "least_direct_gap_eV": 3.82, "band_gap_with_spin_orbit_eV": 3.56, "sizes_of_the_largest_moments_within_atomic_spheres_μB": {"V": 2.47}}, "ground_state": {"method": "r²SCAN+U+rVV10", "program": "dft", "energy_above_hull_meV_per_atom": 27, "band_gap_eV": 2.89, "band_gap_with_spin_orbit_eV": 2.64, "magnetic_order": "antiferromagnetic"}, "notes_on_the_results": {"notes": ["The gap with spin–orbit coupling is HSE06's, less the 0.26 eV that the coupling takes from the gap in r²SCAN+U+rVV10 on this structure."]}, "run_times": {"this_property": ["HSE06 single point with band energies (14 atoms, 3×3×3 k-mesh, bands at 6 k-points, spin-polarised): 52 s on 16 vCPUs (Intel Xeon)."]}}